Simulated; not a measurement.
{"formula": "HfOsSi", "space_group": "P-62m", "property": "Mössbauer parameters", "of": {"nucleus": "189Os"}, "method": {"name": "r²SCAN", "program": "dft", "known_error": "These runs use's own PAW data, which differ from the ground state's."}, "notes": ["The parameters are for atoms at rest. Velocities are for the γ ray of 36.2 keV. The coupling is eQVzz, for the ground level's tabulated quadrupole moment Q of +860 mb (Stone, IAEA, INDC(NDS)-0833, 2021).", "The isomer shift is against a source of ¹⁸⁹Ir, from the density at the nucleus by a straight line that is fitted to the measured shifts of 5 sites. So few sites, none of them in an alloy, make the known error itself unsure, and three of them are complex ions, which we calculated in salts of our own choice. We haven't compared this nucleus's calculated couplings with measured ones.", "Spin–orbit coupling is left out, which can move the gradients at and beside Hf and Os. In our tests it moved some heavy elements' by next to nothing, and Bi's in Bi₂Se₃ by over half.", "The remaining notes are on the crystal's structure and ground state.", "A real form can lie above another if it is made at high pressure or temperature. DFT can also misrank two forms, as r²SCAN puts rutile above anatase, and hcp Co above bcc."], "caution": "The crystal's structure or ground state is in some doubt; see the notes after the results.", "structure": {"cell": {"a": 6.599, "c": 3.722}, "sites": [["Hf", "3f", 0.4161, 0, 0], ["Os", "3g", 0.7533, 0, 0.5], ["Si", "1a", 0, 0, 0], ["Si", "2d", "1/3", "2/3", 0.5]], "relaxed_in": "r²SCAN", "starting_structure": "a calculated one from the Materials Project"}, "values": {"sites": {"Os": {"isomer_shift_mm_per_s": -0.07, "quadrupole_coupling_mm_per_s": 11.69, "Vzz_1e21_V_per_m2": 16.4, "asymmetry": 0.34, "Vzz_axis": "along c"}}}, "ground_state": {"method": "r²SCAN", "program": "dft", "energy_above_hull_meV_per_atom": 18, "magnetic_order": "none"}, "notes_on_the_results": {"notes": ["By Löwdin's projections in the DFT code, Os's d orbitals hold 7.14 electrons, and dxy + dx²−y² − (dxz + dyz)/2 − dz² is −0.17, with z along the axis of Vzz. These counts move charge from anions to cations, so they compare only between sites with like neighbours, and to about 0.03 electron. A positive imbalance makes Vzz more positive, but uneven p orbitals, which aren't counted, often outweigh it.", "The remaining notes are on the crystal's structure and ground state.", "The crystal lies 18 meV per atom above another structure of this formula, one from the Materials Project in space group Ima2."]}, "run_times": {"this_property": ["r²SCAN single point with electric field gradients (9 atoms, 3,234 k-points): 2.5 min on 4 vCPUs (Intel Xeon).", "r²SCAN single point with electric field gradients on a coarser k-mesh as a check (9 atoms, 1,700 k-points): 47 s on 4 vCPUs (Intel Xeon).", "r²SCAN single point (9 atoms, 832 k-points): 31 s on 4 vCPUs (AMD EPYC).", "Together these used 15 vCPU-minutes."]}}